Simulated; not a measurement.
{"formula": "Y3Ir2AuZn3", "space_group": "P-62m", "property": "relaxed structure and formation energy", "method": {"name": "r²SCAN", "program": "dft", "known_error": "On alloys and other crystals with few anions or none in our tests, it missed measured formation enthalpies by 0.05 eV per atom and volumes by 1.5% on average. Its competing phases and elements may have used any of our builds. Put on one zero, their energies agreed within 0.13 meV per atom in nine of ten, but about one magnetic run in fifty ended in another state."}, "notes": ["A learned potential took the relaxation's first steps, and DFT finished it. No distortion of lower symmetry was looked for, except any that an order of spins or orbitals brings, so the crystal may be unstable against one.", "The values with spin–orbit coupling rest on a further run, with no atom moved. All the others leave it out.", "The hull is built from a list of measured and predicted phases of these elements, in the same method. Most of those were relaxed by a learned potential and then loosely by DFT, which in a few left the potential's cell as it was.", "In our tests the cohesive energies of 22 transition metals missed by 0.4 eV per atom on average, and a compound carries its elements' errors in proportion.", "The states at the Fermi level are averaged over about 0.1 eV.", "The formation energy is relative to hcp Y (ferromagnetic in r²SCAN, unlike the real metal; the moments lower that metal by about 40 meV per Y atom), fcc Ir, fcc Au and hcp Zn.", "Our list of phases has no other structure of this formula, so none was compared."], "structure": {"cell": {"a": 7.237, "c": 3.852}, "sites": [["Y", "3f", 0.4111, 0, 0], ["Ir", "2d", "1/3", "2/3", 0.5], ["Au", "1a", 0, 0, 0], ["Zn", "3g", 0.7369, 0, 0.5]], "relaxed_in": "r²SCAN", "before_relaxation": {"source": "a calculated one from the Open Quantum Materials Database", "space_group": "P-62m", "cell": {"a": 7.287, "c": 3.865}, "sites": [["Y", "3f", 0.4108, 0, 0], ["Ir", "2d", "1/3", "2/3", 0.5], ["Au", "1a", 0, 0, 0], ["Zn", "3g", 0.7365, 0, 0.5]]}}, "values": {"formation_energy_eV_per_atom": -0.742, "energy_above_hull_meV_per_atom": 8, "cohesive_energy_eV_per_atom": 4.57, "band_gap_eV": 0.0, "states_at_fermi_level_per_eV_per_atom": 0.5, "unenhanced_sommerfeld_coefficient_mJ_per_K2_per_mol_of_atoms": 1.19, "density_g_per_cm3": 9.93, "volume_Å3_per_atom": 19.41, "magnetic_order": "none", "formation_energy_with_spin_orbit_eV_per_atom": -0.736, "band_gap_with_spin_orbit_eV": 0.0, "states_at_fermi_level_with_spin_orbit_per_eV_per_atom": 0.52, "dimensions_of_bonding": 3, "is_polar": false, "nearest_neighbours_Å": {"Ir–Zn": 2.7, "Au–Zn": 2.71, "Y–Ir": 2.91}, "neighbours": {"Y": "4 Ir at 2.91 Å, 1 Au at 2.97 Å and 6 Zn (2 at 3.04 and 4 at 3.24 Å)", "Ir": "3 Zn at 2.70 Å and 6 Y at 2.91 Å", "Au": "6 Zn at 2.71 Å and 3 Y at 2.97 Å", "Zn": "2 Ir at 2.70 Å, 2 Au at 2.71 Å, 6 Y (2 at 3.04 and 4 at 3.24 Å) and 2 Zn at 3.30 Å"}, "shortest_distances_of_other_pairs_Å": {"Y–Y": 3.79, "Ir–Ir": 3.85, "Au–Au": 3.85}, "lowest_mixture_of_other_formulas": [{"formula": "YIrZn", "space_group": "Pnma", "share_of_atoms": 0.667, "formation_energy_eV_per_atom": -0.75, "structure_is_by_analogy": true}, {"formula": "YAuZn", "space_group": "Pnma", "share_of_atoms": 0.333, "formation_energy_eV_per_atom": -0.749, "structure_is_by_analogy": true}], "energy_above_that_mixture_meV_per_atom": 8}, "notes_on_the_results": {"notes": ["No lower state came from starting with parallel or opposed spins."]}, "run_times": {"relaxation_and_ground_state": ["The learned potential PET-MAD, first guess at the structure, which DFT may not use (9 atoms): 16 s on 4 vCPUs (AMD EPYC).", "r²SCAN single point, 11 runs: from 9 s (9 atoms, 225 k-points, light settings) to 45 s (18 atoms, 5×5×5 k-mesh, spin-polarised, light settings) on 4 vCPUs, summing to 3.7 min.", "r²SCAN single point, 3 runs (18 atoms, spin-polarised, light settings): from 24 s (180 k-points) to 34 s (162 k-points) on 16 vCPUs (AMD EPYC), summing to 83 s.", "r²SCAN relaxation (9 atoms, 270 k-points, 7 steps): 49 s on 4 vCPUs (Intel Xeon).", "r²SCAN relaxation (9 atoms, 637 k-points, 5 steps): 14 s on 16 vCPUs (AMD EPYC).", "r²SCAN single point with band energies (9 atoms, 360 k-points, bands at 128 k-points): 13 s on 16 vCPUs (AMD EPYC).", "r²SCAN single point with density of states (9 atoms, 128 k-points, 1,024-point k-mesh for the density of states): 22 s on 4 vCPUs (AMD EPYC).", "r²SCAN+SOC single point with density of states (9 atoms, 128 k-points, 1,024-point k-mesh for the density of states): 28 s on 16 vCPUs (AMD EPYC).", "Together these used 57 vCPU-minutes."]}}